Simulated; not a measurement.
{"formula": "Na2SnGe2O6(OH)2", "space_group": "P-1", "property": "spin–orbit splittings at the band edges", "method": {"name": "r²SCAN with spin–orbit coupling", "program": "dft", "known_error": "In our tests on 11 semiconductors with no atom heavier than tellurium, r²SCAN's split-off energies were typically 5% under the measured ones (in Carrier and Wei, arXiv:cond-mat/0403409), while its gaps are usually too narrow, and its spin splittings have had only one test against measurement (Sakano et al., arXiv:1205.3005)."}, "notes": ["The bands, and so the gap, were made self-consistent with spin–orbit coupling, with no atom moved.", "The crystal has an inversion, which with time reversal keeps every level twofold, so no band's spins are split.", "Coordinates of k are in the reciprocal axes of the conventional cell.", "The remaining notes are on the crystal's structure and ground state.", "The gap in r²SCAN is typically 20 to 30% too narrow, by our tests."], "values": {"r²SCAN_gap_without_the_coupling_eV": 3.65, "r²SCAN_gap_with_the_coupling_eV": 3.65, "valence_top_at": "near k = (0.42, −0.04, 0.04)", "conduction_bottom_at": "Γ", "valence_spin_splitting_meV": 0, "valence_spin_splitting_coefficient_α_eV_Å": 0, "conduction_spin_splitting_meV": 0, "conduction_spin_splitting_coefficient_α_eV_Å": 0}, "structure": {"cell": {"a": 5.537, "b": 5.867, "c": 11.365, "alpha": 88, "beta": 79.7, "gamma": 75.77}, "sites": [["Na", "2i", -0.009, 0.8244, 0.6504], ["Na", "2i", 0.2617, 0.4203, 0.062], ["Sn", "1a", 0, 0, 0], ["Sn", "1f", 0.5, 0, 0.5], ["Ge", "2i", 0.1783, 0.2837, 0.7497], ["Ge", "2i", 0.3261, 0.5604, 0.3748], ["O", "2i", 0.1322, 0.5582, 0.2662], ["O", "2i", 0.1644, 0.0637, 0.1406], ["O", "2i", 0.1576, 0.2526, 0.903], ["O", "2i", 0.2467, 0.8323, 0.4466], ["O", "2i", 0.2802, 0.3219, 0.4627], ["O", "2i", 0.2945, 0.0249, 0.6687], ["O", "2i", 0.3135, 0.7388, 0.938], ["O", "2i", 0.3595, 0.496, 0.7079], ["H", "2i", 0.3414, 0.982, 0.1256], ["H", "2i", 0.3131, 0.7011, 0.8557]], "relaxed_in": "r²SCAN", "starting_structure": "a calculated one from the Materials Project"}, "ground_state": {"method": "r²SCAN", "program": "dft", "energy_above_hull_meV_per_atom": 0, "magnetic_order": "none"}, "notes_on_the_results": {"notes": ["Without the coupling, neither edge is a threefold level that lies clear of the other bands, so no split-off energy is given."]}, "run_times": {"this_property": ["r²SCAN+SOC single point with band energies (30 atoms, 30 k-points, with a search for the band edges over many further k-points): 33 s on 16 vCPUs (AMD EPYC)."]}}